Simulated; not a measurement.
{"formula": "Li2WO4", "space_group": "R-3", "property": "relaxed structure and ground state", "method": {"name": "r²SCAN+rVV10", "program": "dft", "spin_orbit_shift_from": {"band gap": "r²SCAN+rVV10+SOC", "formation energy": "r²SCAN+rVV10+SOC"}, "in_general": "The crystal is relaxed with density functional theory in a plane-wave PAW code, using r²SCAN+rVV10, with spin. That is r²SCAN, a meta-GGA functional, with the nonlocal rVV10 term for dispersion forces. DFT starts from a learned potential's guess (PET-MAD or PET-OMat) where that lies near the starting structure, and from the starting structure too where the guess goes far. A few collinear magnetic orders are tried wherever a moment survives, and the relaxation keeps the starting symmetry unless such an order lowers it. All this is at 0 K, for perfectly ordered crystals, without zero-point energy, spin–orbit coupling or a Hubbard U."}, "values": {"volume_Å3_per_atom": 13.26, "density_g_per_cm3": 4.68, "formation_energy_eV_per_atom": -2.424, "cohesive_energy_eV_per_atom": 5.71, "band_gap_eV": 5.61, "least_direct_gap_eV": 5.66, "formation_energy_with_spin_orbit_eV_per_atom": -2.417, "band_gap_with_spin_orbit_eV": 5.57, "magnetic_order": "none"}, "structure": {"cell": {"a": 14.247, "c": 9.506}, "sites": [["Li", "18f", 0.0202, 0.2115, 0.4134], ["Li", "18f", 0.0256, 0.2156, 0.0849], ["W", "18f", 0.0217, 0.2168, 0.7492], ["O", "18f", 0.0007, 0.3295, 0.7474], ["O", "18f", 0.0934, 0.2181, 0.9041], ["O", "18f", 0.09, 0.2156, 0.5931], ["O", "18f", 0.0981, 0.2064, 0.2495]], "relaxed_in": "r²SCAN+rVV10", "starting_structure": "a measured one from the Crystallography Open Database", "before_relaxation": {"space_group": "R-3", "cell": {"a": 14.361, "c": 9.602}, "sites": [["Li", "18f", 0.014, 0.205, 0.409], ["Li", "18f", 0.027, 0.214, 0.089], ["W", "18f", 0.0204, 0.2157, 0.7493], ["O", "18f", 0.001, 0.3285, 0.7498], ["O", "18f", 0.0909, 0.2147, 0.9007], ["O", "18f", 0.097, 0.2205, 0.5972], ["O", "18f", 0.0995, 0.2112, 0.25]]}}, "measured": ["Measured at an unlisted temperature: a = 14.361 Å and c = 9.602 Å (Zachariasen and Plettinger, Acta Crystallographica 14, 229, 1961; COD 2310515). The relaxed volume is 2.6% smaller. In the measured cell, the relaxed fractional coordinates put every atom within 0.11 Å of its measured place."], "notes_on_the_results": {"notes": ["Relaxed Li₂WO₄: space group R-3, 42 atoms in the primitive cell, 13.26 Å³ per atom, 4.68 g/cm³", "Neighbours: Li1 and Li2 have 4 O at 1.91 to 1.98 Å [LiO₄ tetrahedron, angles 99 to 116°]. W has 4 O (1 at 1.77, 2 at 1.78 and 1 at 1.79 Å) [WO₄ tetrahedron]. O1, O2, O3 and O4 have 1 W at 1.77 to 1.79 Å and 2 Li at 1.91 to 1.98 Å. The shortest Li–Li distance is 3.12 Å and Li–W 3.19 Å.", "Formation energy: −2.424 eV per atom, from bcc Li (space group Im-3m), bcc W (space group Im-3m) and O₂ molecules.", "Cohesive energy: 5.71 eV per atom, from free atoms. The elements' own are Li 1.62, W 8.40, O 2.85. The calculated values leave out spin–orbit coupling, which lowers the cohesive energy of this crystal by 0.05 eV per atom, to 5.66. That estimate combines the change in its formation energy with those in the elements' own cohesive energies.", "Magnetism: no moments survive from a start with parallel spins.", "Band gap (r²SCAN+rVV10): 5.61 eV, indirect, from a point near k = (0, 0, 0.12) to a point near k = (0.04, 0.95, 0.02). The least direct gap is 5.66 eV, at a point near k = (0.02, 0.87, 0.02). Here k is in the reciprocal axes of the conventional cell.", "Band gap in r²SCAN+rVV10, with spin–orbit coupling: 5.57 eV, against 5.61 eV without it. With it the least direct gap is 5.61 eV.", "In r²SCAN+rVV10 the coupling raises the formation energy by 0.007 eV per atom, to −2.417."]}, "run_times": {"this_calculation": ["The learned potential PET-MAD, first guess at the structure, which DFT may not use (42 atoms): 15 s on 4 vCPUs (AMD EPYC).", "r²SCAN+rVV10 single point, 3 runs (42 atoms): from 8 s (3×3×3 k-mesh, spin-polarised) to 20 s (80 k-points) on 16 vCPUs (AMD EPYC), summing to 41 s.", "r²SCAN+rVV10 relaxation (42 atoms, 3×3×3 k-mesh, 5 steps): 21 s on 16 vCPUs (AMD EPYC).", "r²SCAN+rVV10 single point with band energies, 3 runs (42 atoms, 3×3×3 k-mesh): from 11 s (bands at 45 k-points) to 21 s (bands at 48 k-points) on 16 vCPUs, summing to 46 s.", "r²SCAN+rVV10+SOC single point with band energies (42 atoms, 3×3×3 k-mesh, bands at 12 k-points): 24 s on 16 vCPUs (AMD EPYC).", "Together these used 36 vCPU-minutes."]}}